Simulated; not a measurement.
{"formula": "HoBr2Cl", "space_group": "C2/m", "property": "refractive index and optical absorption", "method": {"name": "r²SCAN+rVV10 by independent particles, moved to HSE06's gap, without excitons, local fields, phonons or spin–orbit coupling", "program": "our DFT code", "known_error": "We have no test with 4f electrons held in the core, and in our tests on 54 other crystals with direct gaps over 1.2 eV, it missed the refractive index measured below the gap by 3% on average."}, "notes": ["Local fields would lower the index and the absorption most for light polarised perpendicular to its layers. In our tests on four layered semiconductors, that index less the one within the layers was 0.2 to 0.6 too high, so a large birefringence may be half the real one, and a small one many times too small or of the wrong sign. The 4f electrons of Ho are held in the core, so every transition from or to them is missing, and the real crystal can absorb light below these onsets.", "The onsets rest on HSE06's gap, which is too narrow in such halides, and leave out excitons, which lower a real edge and so take back part of that error. In our tests on five, that gap lay from 1.5 eV under the measured edge of absorption to 0.3 above it.", "Coordinates of k are in the reciprocal axes of the conventional cell.", "The remaining notes are on the crystal's structure and ground state.", "Ho is calculated as trivalent, with its 4f electrons held in the core, so their moment and levels are left out. Its PAW file is pslibrary's, regenerated with an added f projector that was set by agreement with VASP.", "The gap in r²SCAN+rVV10 is usually too narrow, but the 4f levels that are left out, above all Pr's and Tb's, can really lie inside a wide gap, and make the real one narrower still."], "structure": {"cell": {"a": 7.044, "b": 11.827, "c": 6.691, "beta": 109.9}, "sites": [["Ho", "4g", 0, 0.165, 0], ["Br", "8j", 0.2445, 0.1718, 0.7509], ["Cl", "4i", 0.2093, 0, 0.2359]], "relaxed_in": "r²SCAN+rVV10", "starting_structure": "a calculated one, made by putting other elements into a structure from the Materials Project or the Crystallography Open Database and relaxing it with the learned potential PET-OMat"}, "values": {"refractive_index_at_long_wavelengths": 1.82, "electronic_permittivity": 3.31, "refractive_index_at_589_nm": 1.86, "refractive_index_at_589_nm_by_polarisation": {"at 40° from c": 1.83, "along b": 1.85, "at 20° from a": 1.89}, "birefringence_at_long_wavelengths": 0.05, "birefringence_at_589_nm": 0.056, "abbe_number": 31, "onset_of_direct_absorption_at_1_per_μm_eV": 5.39, "onset_above_band_gap_eV": 0.31, "onset_of_direct_absorption_at_10_per_μm_eV": 5.63, "direct_absorption_at_589_nm_per_μm": 0, "efficiency_of_an_ideal_solar_cell_0.5_μm_thick_by_direct_absorption_percent": 0.0}, "ground_state": {"method": "r²SCAN+rVV10", "program": "our DFT code", "energy_above_hull_meV_per_atom": 7, "magnetic_order_without_4f_moments": "none"}, "notes_on_the_results": {"notes": ["Every transition is moved up by 0.75 eV, which makes the least direct gap 5.12 eV, as in HSE06. The band gap in HSE06 is 5.08 eV, and without phonons nothing is absorbed between the two.", "The transition across r²SCAN+rVV10's least direct gap, at the zone-boundary point k = (0, 1, 0), is forbidden or nearly so: its Kane energy 2|p|²/m is under 0.01 eV. The first transition at that point whose mean Kane energy is 1 eV or more lies 0.50 eV higher.", "Some polarisation reaches 1 per μm at 5.35 eV, and at 5.55 eV all of them do, a spread of 0.21 eV. The first polarisation lies at 28° from a and the last along b, 90° apart.", "Up to 12 eV, the mean ε₂, smoothed by 0.1 eV, has peaks of 4.8 at 6.3 eV and 5.3 at 9.0 eV."]}, "run_times": {"this_property": ["Our DFT code, HSE06 single point with band energies (8 atoms, 3×3×3 k-mesh, bands at 6 k-points): 32 s on 16 vCPUs (AMD EPYC).", "Our DFT code, r²SCAN+rVV10 single point with independent-particle optics (8 atoms, 80 k-points, 88 bands, k·p interpolation between the k-points): 68 s on 4 vCPUs (Intel Xeon).", "Our DFT code, r²SCAN+rVV10 single point with independent-particle optics (8 atoms, 80 k-points, 1 k-point for the optics, 32 empty bands): 35 s on 4 vCPUs (Intel Xeon).", "Together these used 15 vCPU-minutes."]}}